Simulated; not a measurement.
{"material": "Mo(110) on SnO₂(101) (rutile structure)", "family": "metal films on oxides and halides", "design": {"metal": "Mo(110)", "substrate": "SnO2(101)"}, "interface": "Mo(110) on SnO₂(101) (rutile structure)", "metal_structure": "bcc", "model": "A clean film on a clean face, at 0 K. It is strained to a common cell with at least six of its atoms to a layer, and never to a smaller one or a multiple of that, even where the two lattices match, so it usually meets the face at many different sites. The work of adhesion is the work to part them, or twice the metal's surface energy if that is less. The contact angle follows from it by the Young–Dupré equation.", "method": "r²SCAN+rVV10 with PAW at 450 eV, in the DFT code. The learned potential PET-MAD searched for the face's reconstruction and the film's placing, and DFT relaxed the lowest that it found, with the ceramic's lower half held and the film's outer layers rigid. There is no dipole correction. Each material's crystal and surface energy, and an insulator's band edges, were calculated once beforehand, and aren't among this design's timed runs.", "check_against_measurements": {"summary": "The work of adhesion was compared with published wetting, mostly read at second hand (Harding 1970, Ogino 1973, Li 1992, Gladkikh 2015, and others). Nearly all is of liquid drops, whose works were divided by 0.78, the median ratio of the liquids' measured tensions to the calculated surface energies. On 46 pairs, changes were 0.73 J/m² off, against 0.84 for predicting none, but changes of substrate alone were no better than predicting none, and Fe, Co and Ni on silica came out about 1 J/m² too low. So the least change is supported only for a change of metal. A single contact angle, fitted to all pairs, does better, at 0.60. Pairs that reacted in the laboratory were left out, though some are allowed here, such as Ti on MgO. The angle was not scored, and the height and the barrier are unchecked. Three pairs that were found later, on Y₂O₃ and BaTiO₃, were missed by 0.4 to 0.6 J/m², and leave those figures nearly as they are. Only 16 of the listed crystals were compared, so the rest are unchecked, as are films of Sb, Bi and compounds.", "properties": {"work of adhesion": {"bar": "missed, with an error in a change of 0.73 J/m² where at most 0.45 was allowed, and 73% of signs right where 80% were needed", "least_change_taken_as_resolved": "0.8 J/m²"}}, "failed": {"a work of adhesion's change between two substrates": "an error in a change of 0.68 J/m², against a bar of 0.45 and 0.60 for predicting no change"}}, "warnings": ["A barrier below about 1 eV may be no barrier at all, since r²SCAN's Fermi level stops near its own conduction edge, which lies up to 0.8 eV below HSE06's."], "caution": "Some of these results are doubtful; see the notes after them.", "work_of_adhesion_J_per_m2": 3.78, "work_to_part_J_per_m2": 3.78, "work_to_part_before_sides_relax_J_per_m2": 7.62, "work_to_part_by_PET_MAD_J_per_m2": 3.12, "given_back_as_sides_relax_J_per_m2": {"film": 0.15, "ceramic": 3.69}, "contact_angle_degrees": 83, "metal_surface_energy_J_per_m2": 3.37, "ceramic_surface_energy_mean_of_both_faces_J_per_m2": 1.94, "first_layer_above_highest_ceramic_atom_angstrom": 1.06, "first_layer_to_nearest_ceramic_atom": {"Mo–O": {"least_angstrom": 2.0, "mean_angstrom": 2.04, "film_atoms": 15, "film_atoms_near_the_least": 15, "near_means_within_angstrom": 0.35}, "Mo–Sn": {"least_angstrom": 2.72, "mean_angstrom": 3.03, "film_atoms": 15, "film_atoms_near_the_least": 8, "near_means_within_angstrom": 0.35}}, "in_the_top_angstrom_of_a_cell_of_the_bare_face": "2 O and 2 Sn", "area_angstrom2": 108.6, "film_principal_strains": [0.0298, 0.0065], "angle_as_laid_between_film_shortest_in_plane_bond_and_face_shortest_repeat_degrees": 55.4, "k_mesh": [3, 2, 1], "electron_barrier_with_HSE06_edges_eV": -0.25, "ceramic_HSE06_gap_on_its_mesh_eV": 2.92, "barrier_range_over_the_middle_atoms_eV": 0.49, "barrier_definition": "The bulk's HSE06 conduction edge, lined up on the electrostatic potential at the slab's middle atoms, less the slab's r²SCAN+rVV10 Fermi level. The range is the span of those atoms' line-ups. That span is between single sites of a thin, relaxed slab, and isn't the mean's error. In 173 test designs the innermost atoms alone moved the mean by at most about 0.25 eV.", "bulk_HSE06_and_r2SCAN_edges_seconds_on_16_CPUs": 33, "structure_relaxed_by_PET_MAD": {"cell_angstrom": [[0.0, -9.492, 0.0], [11.445, -4.746, 0.0], [0.0, 0.0, 29.167]], "elements": ["O", "O", "O", "O", "O", "O", "O", "O", "Sn", "Sn", "Sn", "Sn", "Sn", "Sn", "Sn", "Sn", "O", "O", "O", "O", "O", "O", "O", "O", "O", "O", "O", "O", "O", "O", "O", "O", "Sn", "Sn", "Sn", "Sn", "Sn", "Sn", "Sn", "Sn", "O", "O", "O", "O", "O", "O", "O", "O", "O", "O", "O", "O", "O", "O", "O", "O", "Sn", "Sn", "Sn", "Sn", "Sn", "Sn", "Sn", "Sn", "O", "O", "O", "O", "O", "O", "O", "O", "O", "O", "O", "O", "O", "O", "O", "O", "Sn", "Sn", "Sn", "Sn", "Sn", "Sn", "Sn", "Sn", "O", "O", "O", "O", "O", "O", "O", "O", "Mo", "Mo", "Mo", "Mo", "Mo", "Mo", "Mo", "Mo", "Mo", "Mo", "Mo", "Mo", "Mo", "Mo", "Mo", "Mo", "Mo", "Mo", "Mo", "Mo", "Mo", "Mo", "Mo", "Mo", "Mo", "Mo", "Mo", "Mo", "Mo", "Mo", "Mo", "Mo", "Mo", "Mo", "Mo", "Mo", "Mo", "Mo", "Mo", "Mo", "Mo", "Mo", "Mo", "Mo", "Mo", "Mo", "Mo", "Mo", "Mo", "Mo", "Mo", "Mo", "Mo", "Mo", "Mo", "Mo", "Mo", "Mo", "Mo", "Mo"], "positions_angstrom": [[0.983, -6.24, 5.5], [0.983, -1.494, 5.5], [6.706, -6.24, 5.5], [6.706, -10.986, 5.5], [3.845, -5.627, 5.5], [3.845, -10.373, 5.5], [9.567, -5.627, 5.5], [9.567, -10.373, 5.5], [5.083, -6.936, 6.372], [5.083, -2.191, 6.372], [10.806, -6.936, 6.372], [10.806, -11.682, 6.372], [2.222, -9.676, 6.372], [2.222, -4.93, 6.372], [7.944, -9.676, 6.372], [7.944, -4.93, 6.372], [3.373, -8.028, 7.063], [3.373, -3.282, 7.063], [9.096, -8.028, 7.063], [9.096, -12.774, 7.063], [0.512, -8.584, 7.063], [0.512, -3.838, 7.063], [6.234, -8.584, 7.063], [6.234, -3.838, 7.063], [4.89, -6.2, 8.25], [4.89, -10.946, 8.25], [10.613, -6.2, 8.25], [10.613, -10.946, 8.25], [2.029, -5.666, 8.251], [2.029, -0.92, 8.251], [7.751, -5.666, 8.251], [7.751, -10.412, 8.251], [3.218, -7.165, 8.975], [3.218, -2.419, 8.975], [8.941, -7.165, 8.975], [8.941, -11.911, 8.975], [0.357, -9.447, 8.975], [0.357, -4.701, 8.975], [6.079, -9.447, 8.975], [6.079, -4.701, 8.975], [4.428, -8.57, 9.797], [4.428, -3.824, 9.797], [10.15, -8.57, 9.797], [10.15, -13.316, 9.797], [1.566, -8.041, 9.797], [1.566, -3.295, 9.797], [7.289, -8.041, 9.797], [7.289, -3.295, 9.797], [0.238, -5.656, 10.836], [0.264, -0.897, 10.859], [5.964, -5.621, 10.858], [5.957, -10.401, 10.839], [3.115, -6.224, 10.853], [3.097, -1.492, 10.859], [8.823, -6.215, 10.839], [8.819, -10.981, 10.848], [1.444, -7.116, 11.637], [1.427, -2.398, 11.66], [7.142, -7.114, 11.616], [7.139, -11.882, 11.636], [4.284, -9.504, 11.626], [4.28, -4.704, 11.635], [10.002, -9.492, 11.599], [10.032, -4.747, 11.625], [5.535, -8.101, 12.524], [5.552, -3.334, 12.598], [11.25, -8.113, 12.519], [11.272, -12.821, 12.557], [2.667, -8.554, 12.561], [2.667, -3.794, 12.566], [8.402, -8.504, 12.52], [8.413, -3.792, 12.55], [1.284, -6.125, 13.444], [1.249, -1.504, 13.539], [6.998, -6.215, 13.467], [7.034, -10.91, 13.426], [4.185, -5.652, 13.428], [4.159, -10.474, 13.446], [9.921, -5.722, 13.416], [9.869, -10.399, 13.426], [5.312, -7.05, 14.292], [5.396, -2.269, 14.401], [11.02, -7.183, 14.363], [11.087, -11.723, 14.306], [2.522, -9.655, 14.334], [2.567, -4.846, 14.392], [8.23, -9.56, 14.304], [8.286, -4.896, 14.292], [1.742, -7.505, 15.871], [3.694, -3.325, 15.377], [7.737, -7.423, 16.001], [8.535, -12.178, 15.86], [-0.522, -9.14, 15.892], [1.131, -3.682, 15.451], [5.471, -9.139, 15.933], [6.141, -4.313, 15.848], [18.543, -23.341, 17.078], [16.114, -21.734, 17.025], [13.924, -20.267, 17.081], [11.516, -18.529, 17.12], [9.404, -17.0, 17.124], [18.424, -20.048, 16.897], [16.001, -18.529, 17.074], [13.818, -17.022, 16.967], [11.596, -15.342, 17.105], [9.262, -13.8, 17.041], [18.362, -16.96, 17.048], [16.105, -15.346, 17.083], [13.879, -23.344, 17.041], [11.566, -21.693, 17.063], [9.308, -20.182, 17.042], [18.408, -24.905, 19.239], [16.123, -23.338, 19.24], [13.839, -21.746, 19.278], [11.542, -20.148, 19.227], [9.266, -18.566, 19.256], [18.406, -21.743, 19.228], [16.125, -20.168, 19.224], [13.811, -18.56, 19.22], [11.567, -17.003, 19.255], [9.233, -15.419, 19.207], [18.37, -18.578, 19.208], [16.081, -17.008, 19.228], [13.836, -15.429, 19.226], [11.532, -13.84, 19.239], [9.225, -12.236, 19.227], [18.4, -23.322, 21.444], [16.111, -21.74, 21.444], [13.822, -20.158, 21.444], [11.533, -18.576, 21.444], [9.244, -16.994, 21.444], [18.4, -20.158, 21.444], [16.111, -18.576, 21.444], [13.822, -16.994, 21.444], [11.533, -15.412, 21.444], [9.244, -13.83, 21.444], [18.4, -16.994, 21.444], [16.111, -15.412, 21.444], [13.822, -23.322, 21.444], [11.533, -21.74, 21.444], [9.244, -20.158, 21.444], [18.4, -24.904, 23.667], [16.111, -23.322, 23.667], [13.822, -21.74, 23.667], [11.533, -20.158, 23.667], [9.244, -18.576, 23.667], [18.4, -21.74, 23.667], [16.111, -20.158, 23.667], [13.822, -18.576, 23.667], [11.533, -16.994, 23.667], [9.244, -15.412, 23.667], [18.4, -18.576, 23.667], [16.111, -16.994, 23.667], [13.822, -15.412, 23.667], [11.533, -13.83, 23.667], [9.244, -12.248, 23.667]]}, "structure_relaxed_by_DFT": {"cell_angstrom": [[0.0, -9.492, 0.0], [11.445, -4.746, 0.0], [0.0, 0.0, 29.167]], "elements": ["O", "O", "O", "O", "O", "O", "O", "O", "Sn", "Sn", "Sn", "Sn", "Sn", "Sn", "Sn", "Sn", "O", "O", "O", "O", "O", "O", "O", "O", "O", "O", "O", "O", "O", "O", "O", "O", "Sn", "Sn", "Sn", "Sn", "Sn", "Sn", "Sn", "Sn", "O", "O", "O", "O", "O", "O", "O", "O", "O", "O", "O", "O", "O", "O", "O", "O", "Sn", "Sn", "Sn", "Sn", "Sn", "Sn", "Sn", "Sn", "O", "O", "O", "O", "O", "O", "O", "O", "O", "O", "O", "O", "O", "O", "O", "O", "Sn", "Sn", "Sn", "Sn", "Sn", "Sn", "Sn", "Sn", "O", "O", "O", "O", "O", "O", "O", "O", "Mo", "Mo", "Mo", "Mo", "Mo", "Mo", "Mo", "Mo", "Mo", "Mo", "Mo", "Mo", "Mo", "Mo", "Mo", "Mo", "Mo", "Mo", "Mo", "Mo", "Mo", "Mo", "Mo", "Mo", "Mo", "Mo", "Mo", "Mo", "Mo", "Mo", "Mo", "Mo", "Mo", "Mo", "Mo", "Mo", "Mo", "Mo", "Mo", "Mo", "Mo", "Mo", "Mo", "Mo", "Mo", "Mo", "Mo", "Mo", "Mo", "Mo", "Mo", "Mo", "Mo", "Mo", "Mo", "Mo", "Mo", "Mo", "Mo", "Mo"], "positions_angstrom": [[0.983, -6.24, 5.5], [0.983, -1.494, 5.5], [6.706, -6.24, 5.5], [6.706, -10.986, 5.5], [3.845, -5.627, 5.5], [3.845, -10.373, 5.5], [9.567, -5.627, 5.5], [9.567, -10.373, 5.5], [5.083, -6.936, 6.372], [5.083, -2.191, 6.372], [10.806, -6.936, 6.372], [10.806, -11.682, 6.372], [2.222, -9.676, 6.372], [2.222, -4.93, 6.372], [7.944, -9.676, 6.372], [7.944, -4.93, 6.372], [3.373, -8.028, 7.063], [3.373, -3.282, 7.063], [9.096, -8.028, 7.063], [9.096, -12.774, 7.063], [0.512, -8.584, 7.063], [0.512, -3.838, 7.063], [6.234, -8.584, 7.063], [6.234, -3.838, 7.063], [4.89, -6.2, 8.25], [4.89, -10.946, 8.25], [10.613, -6.2, 8.25], [10.613, -10.946, 8.25], [2.029, -5.666, 8.251], [2.029, -0.92, 8.251], [7.751, -5.666, 8.251], [7.751, -10.412, 8.251], [3.218, -7.165, 8.975], [3.218, -2.419, 8.975], [8.941, -7.165, 8.975], [8.941, -11.911, 8.975], [0.357, -9.447, 8.975], [0.357, -4.701, 8.975], [6.079, -9.447, 8.975], [6.079, -4.701, 8.975], [4.428, -8.57, 9.797], [4.428, -3.824, 9.797], [10.15, -8.57, 9.797], [10.15, -13.316, 9.797], [1.566, -8.041, 9.797], [1.566, -3.295, 9.797], [7.289, -8.041, 9.797], [7.289, -3.295, 9.797], [0.236, -5.672, 10.816], [0.266, -0.906, 10.84], [5.961, -5.632, 10.837], [5.955, -10.421, 10.815], [3.113, -6.214, 10.835], [3.097, -1.484, 10.845], [8.82, -6.195, 10.813], [8.825, -10.97, 10.828], [1.457, -7.114, 11.647], [1.432, -2.399, 11.67], [7.155, -7.102, 11.621], [7.16, -11.883, 11.633], [4.301, -9.515, 11.63], [4.284, -4.702, 11.631], [10.018, -9.494, 11.605], [10.05, -4.749, 11.63], [5.55, -8.109, 12.504], [5.574, -3.353, 12.581], [11.261, -8.126, 12.515], [11.281, -12.816, 12.558], [2.684, -8.558, 12.553], [2.68, -3.782, 12.555], [8.415, -8.492, 12.495], [8.424, -3.794, 12.536], [1.266, -6.076, 13.412], [1.216, -1.484, 13.515], [6.98, -6.202, 13.459], [7.029, -10.878, 13.381], [4.178, -5.664, 13.392], [4.172, -10.508, 13.432], [9.893, -5.771, 13.371], [9.845, -10.403, 13.416], [5.282, -7.062, 14.274], [5.437, -2.288, 14.378], [10.994, -7.204, 14.367], [11.099, -11.69, 14.305], [2.534, -9.691, 14.328], [2.586, -4.854, 14.403], [8.209, -9.534, 14.283], [8.3, -4.911, 14.284], [1.696, -7.515, 15.772], [3.702, -3.258, 15.336], [7.74, -7.396, 15.942], [8.521, -12.169, 15.782], [-0.547, -9.158, 15.796], [1.133, -3.656, 15.402], [5.484, -9.187, 15.873], [6.133, -4.413, 15.777], [18.591, -23.382, 16.989], [16.119, -21.816, 16.964], [13.907, -20.313, 17.017], [11.504, -18.56, 17.078], [9.43, -17.003, 17.022], [18.406, -20.08, 16.936], [15.999, -18.611, 17.022], [13.813, -16.949, 16.933], [11.588, -15.318, 17.068], [9.246, -13.85, 16.962], [18.33, -16.976, 16.961], [16.117, -15.361, 17.06], [13.862, -23.304, 16.971], [11.555, -21.755, 17.008], [9.304, -20.215, 16.99], [18.422, -24.932, 19.166], [16.126, -23.363, 19.183], [13.83, -21.757, 19.219], [11.548, -20.166, 19.168], [9.275, -18.585, 19.202], [18.408, -21.765, 19.159], [16.13, -20.188, 19.16], [13.827, -18.574, 19.159], [11.587, -17.027, 19.194], [9.24, -15.426, 19.151], [18.388, -18.594, 19.161], [16.076, -17.041, 19.158], [13.848, -15.443, 19.178], [11.546, -13.856, 19.177], [9.231, -12.255, 19.16], [18.403, -23.339, 21.365], [16.114, -21.757, 21.365], [13.825, -20.175, 21.365], [11.536, -18.593, 21.365], [9.246, -17.011, 21.365], [18.403, -20.175, 21.365], [16.114, -18.593, 21.365], [13.825, -17.011, 21.365], [11.536, -15.429, 21.365], [9.246, -13.847, 21.365], [18.403, -17.011, 21.365], [16.114, -15.429, 21.365], [13.825, -23.339, 21.365], [11.536, -21.757, 21.365], [9.246, -20.175, 21.365], [18.403, -24.921, 23.588], [16.114, -23.339, 23.588], [13.824, -21.757, 23.588], [11.536, -20.175, 23.588], [9.246, -18.593, 23.588], [18.403, -21.757, 23.588], [16.114, -20.175, 23.588], [13.824, -18.593, 23.588], [11.536, -17.011, 23.588], [9.246, -15.429, 23.588], [18.403, -18.593, 23.588], [16.114, -17.011, 23.588], [13.824, -15.429, 23.588], [11.536, -13.847, 23.588], [9.246, -12.265, 23.588]]}, "notes_on_the_results": {"known_limit": "The size of a negative barrier is unsure. Such a value says only that this method finds no barrier, with r²SCAN+rVV10's Fermi level above even HSE06's bulk conduction edge. Electrons can then enter the ceramic and bend its bands over 1 to 3 nm, so the value depends on the depth at which it's read, which here is the middle of a thin slab. On TiO₂ and titanates, and less so on NaTaO₃ and WO₃, a negative value may come more from the line-up than from bending, as it depends on which atoms place the edge. Which atoms place the edge correctly wasn't established.", "warnings": ["This interface has reacted: the film has pulled 6 O out of place, breaking each one's shortest bond to the ceramic. So these works are not those of an intact interface.", "The ceramic's top, from which the height is taken, is at its highest O, and 0.82 Å above the bare face's. Of the atoms in its outer 1 Å, 8 of 8 O have risen by 0.22 to 0.82 Å and 3 of 8 Sn have risen by 0.12 to 0.15 Å. The rest have kept their heights within 0.1 Å.", "Relaxed from where they part, the two sides would give 4.25 J/m². The work to part is less, since a side lies lower when it's relaxed as it was first made."]}, "run_times": ["search of a film's placings with PET-MAD (156 atoms): 158 s on 16 vCPUs (Intel Xeon).", "r²SCAN+rVV10 relaxation of a slab, 6 runs (60 to 156 atoms): 60 to 1,078 s each on 16 vCPUs (AMD EPYC, Intel Xeon).", "r²SCAN+rVV10 levels of a slab (156 atoms): 69 s on 16 vCPUs (AMD EPYC)."]}